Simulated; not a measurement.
{"formula": "SrPdF4", "space_group": "I4/mcm", "property": "vacancy", "of": {"defect": "Pd vacancy", "charge": 0}, "method": {"name": "r²SCAN supercell, relaxed in a fixed cell", "program": "dft", "known_error": "In 25 pure metals the vacancy's energy was 0.3 eV from the measured one on average and up to 1.1 eV off, and five vacancies other than O's in compounds with a gap were 0.2 to 1.1 eV too low; no alloy or metallic compound was checked, and of magnetic compounds only two oxides, whose O vacancies were 0.3 and 0.9 eV too high."}, "notes": ["It is in a supercell of 60 atoms that repeats every 10.6 Å.", "In the compound the chemical potential of Pd is at most its element's, and wherever it is lower, the vacancy costs less by as much.", "Only the neutral defect was calculated, though in a crystal with a gap a charged one may cost less.", "The remaining notes are on the crystal's structure and ground state.", "In our tests on compounds of Rh, Ir, Pd, Pt or Au with oxygen or a halogen, the gap in r²SCAN was typically 30 to 50% narrower than HSE06's, which may itself be too wide."], "caution": "Some of these results are doubtful; see the notes after them.", "structure": {"cell": {"a": 5.826, "c": 10.68}, "sites": [["Sr", "4a", 0, 0, 0.25], ["Pd", "4d", 0, 0.5, 0], ["F", "16l", 0.1699, 0.6699, 0.1318]], "relaxed_in": "r²SCAN", "starting_structure": "a calculated one from the Materials Project"}, "values": {"formation_energy_with_its_atom_put_in_its_element_eV": 2.68, "the_same_with_no_atom_moved_eV": 4.57, "element_as": "fcc Pd (space group Fm-3m, ferromagnetic in r²SCAN, unlike the real metal; the moments lower that metal by about 10 meV per Pd atom)", "change_of_net_moment_muB": null}, "ground_state": {"method": "r²SCAN", "program": "dft", "energy_above_hull_meV_per_atom": 0, "magnetic_order": "none"}, "notes_on_the_results": {"notes": ["Relaxing moves the nearest atoms: 4 F by 0.30 Å outwards.", "It has no moment. A state with 2.0 μB lies 0.23 eV lower in this cell. It was set aside, since it lies higher once each has its estimated correction for band filling. That estimate is rough for such a vacancy, so its moment is unsure. The crystal's gap in r²SCAN is 1.68 eV, and the vacancy leaves 2.0 holes in the valence band or near it. Electrons or holes crowd the band of so small a cell, and an estimate of that, 0.52 eV, has been taken off the energy. Even so, the vacancy's energy can lie 0.5 eV from a lone one's.", "Many real oxides, nitrides and halides trap a hole on one or two anions beside a cation's vacancy, and a functional without exact exchange tends to spread it. So such a vacancy's empty levels may lie much deeper in the gap, and nothing here shows that it is a shallow acceptor.", "A learned potential (PET-OMat) gave DFT its first guess. It also pushed the atoms around this vacancy to look for other minima, and the lowest that it reached in that way led DFT to the same energy as another starting structure. From the undistorted crystal, DFT reached the same energy. Three further starting structures for DFT had a new bond between two of the vacancy's anions. Those gave no clearly lower form."]}, "run_times": {"this_property": ["The learned potential PET-OMat, relaxations of a supercell with a vacancy (59 atoms, 1 defect position): 48 s on 16 vCPUs (AMD EPYC).", "r²SCAN relaxation in a fixed cell, 13 runs (2×2×2 k-mesh): from 18 s (60 atoms, 5 steps) to 94 s (59 atoms, spin-polarised, 11 steps) on 16 vCPUs (AMD EPYC), summing to 9.5 min.", "r²SCAN single point, 13 runs (59 atoms): from 24 s (3×3×3 k-mesh) to 39 s (2×2×2 k-mesh, spin-polarised) on 16 vCPUs (AMD EPYC), summing to 6.5 min.", "r²SCAN single point, 3 runs: from 6 s (12 atoms, 40 k-points) to 47 s (59 atoms, 2×2×2 k-mesh) on 4 vCPUs (AMD EPYC), summing to 63 s.", "r²SCAN single point, 2 runs (59 atoms, 2×2×2 k-mesh, spin-polarised): 88 s to 3.1 min each on 4 vCPUs (Intel Xeon).", "Together these used 4.9 vCPU-hours.", "Its runs, timed or not, include those on the perfect crystal, but not any shared ones behind its element's energy."]}}